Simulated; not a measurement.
{"material": "HfSe₂ on MoSi₂N₄", "family": "stacked monolayers of unlike semiconductors", "design": {"first": "MoSi2N4", "second": "HfSe2"}, "what": "The band offsets of one monolayer on another. The barrier for an electron is the second sheet's conduction edge less the first's, and for a hole the first's valence edge less the second's. Where a sheet's two faces are of different elements, the one named last faces the other sheet. A polar sheet's free structure may be given either way up. No sheet's stability was tested. Structures are Cartesian, in Å.", "method": "Each free sheet is relaxed in r²SCAN+rVV10 within its structure type, after a rough relaxation in PBEsol. Its band edges against the vacuum are HSE06's, with r²SCAN's shift by spin–orbit coupling. A slightly strained common cell, relaxed in r²SCAN+rVV10, adds the dipole that joining makes. It stands for a twisted or incommensurate stack, on which the spacing and binding depend. The sheets' mixing of states and screening of each other are left out, as are excitons, and an alloy is one ordered cell. All is in VASP, without spin polarisation.", "check_against_measurements": {"summary": "No barrier for electrons was scored against a measurement in this family. Five between dichalcogenides of Mo, W or Pt were missed by 0.07 eV on average (Baranowski 2017, Li 2021, Catanzaro 2023, Zhao 2024, Zhang 2025). The one that was found for another sheet, from MoS₂ into BN, is converted from two measurements for holes that disagree (Xing 2020, Huberich 2026), and the calculation is 1.3 eV under their mean. The barrier for holes failed its check, mostly through doubtful measurements that it missed by up to 2.8 eV, as from WSe₂ into SnS₂ (Zribi 2019). It was 0.4 to 0.5 eV too small into BN from three dichalcogenides (Ulstrup 2019, Sushko 2020, Magorrian 2022), and 0.4 too large from MoSe₂ into PbI₂ (Xiao 2020). From WS₂ into GaS it is 0.97 eV, against 0.58 for stoichiometric GaS and 0.92 for a sulphur-poor film (Lu 2021). The least change below is a guess from those misses. No binding energy was checked.", "properties": {"barrier for electrons": {"bar": "unchecked", "least_change_taken_as_resolved": "0.6 eV"}}, "failed": {"barrier for holes": "an error in a change of 1.12 eV, against a bar of 0.35 and 1.07 for predicting no change, mostly through three doubtful measurements among nine"}}, "caution": "Some of these results are doubtful; see the notes after them.", "first": {"name": "MoSi2N4", "formula": "MoSi2N4", "structure_type": "seven planes, like MoSi₂N₄", "edges_against_the_facing_vacuum_eV": {"r2SCAN": {"valence": -5.444, "conduction": -3.516}, "HSE06": {"valence": -5.892, "conduction": -3.493}, "HSE06_with_spin_orbit_shift": {"valence": -5.893, "conduction": -3.497}}, "edges_in_this_cell's_zone": ["Γ", "K"], "gap_eV": 2.396, "least_direct_gap_eV": 2.538, "vacuum_rise_from_far_to_facing_side_eV": -0.0, "before_relaxing": {"symbols": ["N", "Si", "N", "Mo", "N", "Si", "N"], "cell": [[2.9484, 0.0, 0.0], [-1.4742, 2.553389, 0.0], [0.0, 0.0, 21.283563]], "positions": [[1.4742, 0.85113, 7.0], [0.0, 1.70226, 7.643982], [0.0, 1.70226, 9.463982], [0.0, 0.0, 10.641782], [0.0, 1.70226, 11.819581], [0.0, 1.70226, 13.639581], [1.4742, 0.85113, 14.283563]]}, "relaxed": {"symbols": ["N", "Si", "N", "Mo", "N", "Si", "N"], "cell": [[2.891217, 0.0, 0.0], [-1.445609, 2.503867, 0.0], [0.0, 0.0, 20.957404]], "positions": [[1.445609, 0.834622, 7.0], [0.0, 1.669245, 7.495911], [0.0, 1.669245, 9.231317], [0.0, -0.0, 10.478702], [0.0, 1.669245, 11.726088], [0.0, 1.669245, 13.461494], [1.445609, 0.834622, 13.957404]]}}, "second": {"name": "HfSe2", "formula": "HfSe2", "structure_type": "octahedra, like CdI₂", "edges_against_the_facing_vacuum_eV": {"r2SCAN": {"valence": -5.887, "conduction": -4.928}, "HSE06": {"valence": -6.115, "conduction": -4.794}, "HSE06_with_spin_orbit_shift": {"valence": -5.924, "conduction": -4.792}}, "edges_in_this_cell's_zone": ["Γ", "M"], "gap_eV": 1.132, "least_direct_gap_eV": 2.052, "vacuum_rise_from_far_to_facing_side_eV": -0.0, "before_relaxing": {"symbols": ["Se", "Hf", "Se"], "cell": [[3.861, 0.0, 0.0], [-1.9305, 3.343724, 0.0], [0.0, 0.0, 17.046895]], "positions": [[-0.0, 2.229149, 7.0], [0.0, 0.0, 8.523448], [1.9305, 1.114575, 10.046895]]}, "relaxed": {"symbols": ["Se", "Hf", "Se"], "cell": [[3.752469, 0.0, 0.0], [-1.876235, 3.249734, 0.0], [0.0, 0.0, 17.114778]], "positions": [[-0.0, 2.166489, 7.0], [-0.0, 0.0, 8.557389], [1.876235, 1.083245, 10.114778]]}}, "alignment": "type I, with both carriers lowest in HfSe₂", "barriers_from_first_into_second_eV": {"electron": -1.174, "hole": -0.09}, "stack": {"principal_strains": [[-0.0094, -0.0094], [0.0097, 0.0097]], "spacing_A": 3.37, "rigid_binding_meV_per_A2": 16.63, "rise_of_second_sheet_by_the_dipole_eV": 0.121, "before_relaxing": {"symbols": ["N", "Si", "N", "Mo", "N", "Si", "N", "N", "Si", "N", "Mo", "N", "Si", "N", "N", "Si", "N", "Mo", "N", "Si", "N", "N", "Si", "N", "Mo", "N", "Si", "N", "N", "Si", "N", "Mo", "N", "Si", "N", "N", "Si", "N", "Mo", "N", "Si", "N", "N", "Si", "N", "Mo", "N", "Si", "N", "Se", "Hf", "Se", "Se", "Hf", "Se", "Se", "Hf", "Se", "Se", "Hf", "Se"], "cell": [[7.577534, 0.0, 0.0], [-3.788767, 6.562337, 0.0], [0.0, 0.0, 27.204182]], "positions": [[3.788767, 2.187446, 7.0], [3.247514, 0.624985, 7.495911], [3.247514, 0.624985, 9.231317], [4.871272, 0.937477, 10.478702], [3.247514, 0.624985, 11.726088], [3.247514, 0.624985, 13.461494], [3.788767, 2.187446, 13.957404], [3.247515, 4.999877, 7.0], [2.706262, 3.437415, 7.495911], [2.706262, 3.437415, 9.231317], [4.33002, 3.749907, 10.478702], [2.706262, 3.437415, 11.726088], [2.706262, 3.437415, 13.461494], [3.247515, 4.999877, 13.957404], [1.082505, 3.124923, 7.0], [0.541252, 1.562461, 7.495911], [0.541252, 1.562461, 9.231317], [2.16501, 1.874953, 10.478702], [0.541252, 1.562461, 11.726088], [0.541252, 1.562461, 13.461494], [1.082505, 3.124923, 13.957404], [6.495029, 1.24997, 7.0], [2.16501, 6.249845, 7.495911], [2.16501, 6.249845, 9.231317], [0.0, 0.0, 10.478702], [2.16501, 6.249845, 11.726088], [2.16501, 6.249845, 13.461494], [6.495029, 1.24997, 13.957404], [0.541253, 5.937353, 7.0], [-0.0, 4.374892, 7.495911], [-0.0, 4.374892, 9.231317], [1.623757, 4.687384, 10.478702], [-0.0, 4.374892, 11.726088], [-0.0, 4.374892, 13.461494], [0.541253, 5.937353, 13.957404], [-1.623757, 4.0624, 7.0], [5.412524, 2.499938, 7.495911], [5.412524, 2.499938, 9.231317], [-0.541252, 2.81243, 10.478702], [5.412524, 2.499938, 11.726088], [5.412524, 2.499938, 13.461494], [-1.623757, 4.0624, 13.957404], [1.623758, 0.312493, 7.0], [-2.706262, 5.312368, 7.495911], [-2.706262, 5.312368, 9.231317], [-1.082505, 5.62486, 10.478702], [-2.706262, 5.312368, 11.726088], [-2.706262, 5.312368, 13.461494], [1.623758, 0.312493, 13.957404], [0.31, 2.357446, 20.204182], [-1.584383, 3.451169, 18.646793], [5.993151, 1.263722, 17.089404], [4.098767, 2.357446, 20.204182], [2.204384, 3.451169, 18.646793], [2.204384, 1.263722, 17.089404], [-1.584384, 5.638614, 20.204182], [0.31, 0.17, 18.646793], [4.098767, 4.544891, 17.089404], [2.204383, 5.638614, 20.204182], [4.098767, 0.17, 18.646793], [0.31, 4.544891, 17.089404]]}, "relaxed": {"symbols": ["N", "Si", "N", "Mo", "N", "Si", "N", "N", "Si", "N", "Mo", "N", "Si", "N", "N", "Si", "N", "Mo", "N", "Si", "N", "N", "Si", "N", "Mo", "N", "Si", "N", "N", "Si", "N", "Mo", "N", "Si", "N", "N", "Si", "N", "Mo", "N", "Si", "N", "N", "Si", "N", "Mo", "N", "Si", "N", "Se", "Hf", "Se", "Se", "Hf", "Se", "Se", "Hf", "Se", "Se", "Hf", "Se"], "cell": [[7.577534, 0.0, 0.0], [-3.788767, 6.562337, 0.0], [0.0, 0.0, 27.431999]], "positions": [[3.788752, 2.187399, 7.0], [3.247618, 0.624646, 7.505189], [3.247682, 0.624684, 9.2369], [4.871317, 0.937619, 10.489852], [3.247579, 0.625261, 11.743185], [3.247285, 0.6253, 13.47488], [3.789382, 2.187912, 13.981216], [3.247226, 5.000071, 7.000224], [2.70593, 3.437433, 7.505226], [2.705986, 3.437401, 9.236898], [4.329877, 3.74994, 10.489868], [2.706158, 3.437086, 11.742988], [2.705903, 3.437271, 13.474566], [3.245345, 5.001002, 13.975481], [1.082391, 3.124955, 7.000406], [0.541776, 1.562192, 7.505396], [0.540915, 1.562136, 9.237024], [2.165104, 1.874828, 10.489758], [0.541649, 1.562295, 11.741641], [0.542677, 1.562008, 13.472294], [1.082829, 3.123881, 13.979317], [6.49535, 1.250037, 7.000137], [2.164921, 6.250417, 7.505375], [2.165425, 6.249715, 9.23702], [3.8e-05, -4.3e-05, 10.489813], [2.165155, 6.249732, 11.741312], [2.164396, 6.250897, 13.471796], [6.496704, 1.250169, 13.971748], [0.541214, 5.937195, 7.000272], [-1.2e-05, 4.374873, 7.50574], [-2.8e-05, 4.374913, 9.237354], [1.623736, 4.687251, 10.490063], [0.000102, 4.374938, 11.743585], [0.000365, 4.3751, 13.475677], [0.541672, 5.938764, 13.978111], [-1.62366, 4.062396, 7.000312], [5.412726, 2.500152, 7.505217], [5.41267, 2.500175, 9.236917], [-0.54128, 2.81253, 10.490132], [5.41233, 2.500376, 11.742623], [5.413008, 2.500387, 13.473986], [-1.62381, 4.06219, 13.98023], [1.623662, 0.312091, 7.000238], [-2.706754, 5.311968, 7.505418], [-2.706334, 5.312781, 9.237102], [-1.082425, 5.624914, 10.490347], [-2.706483, 5.312237, 11.742505], [-2.707534, 5.310952, 13.473829], [1.622995, 0.310684, 13.976592], [0.309885, 2.357345, 20.431456], [-1.584495, 3.450542, 18.888916], [5.991768, 1.263665, 17.349986], [4.097983, 2.357704, 20.431999], [2.20463, 3.451095, 18.888516], [2.205764, 1.265393, 17.346516], [-1.584923, 5.638773, 20.431609], [0.30966, 0.169692, 18.888657], [4.101316, 4.544256, 17.347322], [2.203777, 5.638463, 20.431281], [4.098134, 0.170694, 18.888782], [0.310446, 4.544501, 17.346292]]}}, "notes_on_the_results": {"warnings": ["One barrier is too near zero for this method to settle the type of alignment."]}, "run_times": ["r²SCAN+rVV10 relaxation of a free sheet in VASP, on 11×11 k-points (7 atoms): 274 s on 16 vCPUs (AMD EPYC).", "r²SCAN and HSE06 bands of a free sheet in VASP, on 18×18 k-points (7 atoms): 652 s on 16 vCPUs (AMD EPYC).", "r²SCAN bands of a free sheet with spin–orbit coupling in VASP, on 36×36 k-points (7 atoms): 865 s on 16 vCPUs (AMD EPYC).", "r²SCAN+rVV10 relaxation of a free sheet in VASP, on 9×9 k-points (3 atoms): 416 s on 16 vCPUs (AMD EPYC).", "r²SCAN and HSE06 bands of a free sheet in VASP, on 12×12 k-points (3 atoms): 106 s on 16 vCPUs (Intel Xeon).", "r²SCAN bands of a free sheet with spin–orbit coupling in VASP, on 24×24 k-points (3 atoms): 241 s on 16 vCPUs (AMD EPYC).", "r²SCAN+rVV10 search for the stack's spacing in VASP, on 3×3 k-points (61 atoms): 1,360 s on 16 vCPUs (AMD EPYC).", "r²SCAN+rVV10 relaxation of the stack in VASP, on 3×3 k-points (61 atoms): 1,663 s on 16 vCPUs (AMD EPYC).", "r²SCAN+rVV10 energy and dipole of the stack in VASP, on 3×3 k-points (61 atoms): 991 s on 16 vCPUs (AMD EPYC).", "r²SCAN+rVV10 energy and dipole of the stack's lower sheet in VASP, on 3×3 k-points (49 atoms): 472 s on 16 vCPUs (AMD EPYC).", "r²SCAN+rVV10 energy and dipole of the stack's upper sheet in VASP, on 3×3 k-points (12 atoms): 299 s on 16 vCPUs (AMD EPYC)."]}